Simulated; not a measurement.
{"formula": "SrAg3In4", "space_group": "P4/mmm", "property": "plasma frequency and Fermi velocity", "method": {"name": "r²SCAN", "program": "The DFT code and BoltzTraP2 26.3.1", "known_error": "In our tests on 28 metals, its plasma frequencies missed the measured ones by 13% in the median and were mostly too high, most of all in the magnets Fe and FeSn, at 1.7 and 2.6 times the measured."}, "notes": ["BoltzTraP2 interpolated the bands from 660 irreducible k-points. The sums over the Fermi surface are at 300 K, without spin–orbit coupling. The plasma frequency is Drude's, unscreened. All electrons are taken to have one mean free path λ, which isn't calculated. Correlations that make electrons heavier are left out."], "values": {"plasma_frequency_eV": 6.16, "rms_fermi_velocity_1e5_m_per_s": 9.49, "resistivity_times_mean_free_path_1e-16_ohm_m2": 13.1, "lowest_plasma_frequency_eV": 4.37, "highest_plasma_frequency_eV": 6.89, "resistivity_times_mean_free_path_along_best_axis_1e-16_ohm_m2": 10.7, "resistivity_times_mean_free_path_along_worst_axis_1e-16_ohm_m2": 24.0}, "structure": {"cell": {"a": 4.612, "c": 9.347}, "sites": [["Sr", "1a", 0, 0, 0], ["Ag", "1b", 0, 0, 0.5], ["Ag", "2h", 0.5, 0.5, 0.1445], ["In", "4i", 0, 0.5, 0.3221]], "relaxed_in": "r²SCAN", "starting_structure": "a calculated one from the Alexandria database"}, "ground_state": {"method": "r²SCAN", "program": "dft", "energy_above_hull_meV_per_atom": 52, "magnetic_order": "none"}, "notes_on_the_results": {"notes": ["The plasma frequency is 6.89 eV in the ab plane and 4.37 along c, with a root mean square of 6.16. On their own k-mesh, these sums have 0.40 states per eV and atom at the Fermi level.", "The resistivity times λ is 10.7 × 10⁻¹⁶ Ω m² in the ab plane and 24.0 along c, with a harmonic mean of 13.1."]}, "run_times": {"this_property": ["r²SCAN single point with band energies, 2 runs (8 atoms, 216 k-points): 18 s (bands at 50 k-points) and 31 s (bands at 108 k-points) on 4 vCPUs (AMD EPYC).", "r²SCAN single point with band energies, 5 runs (8 atoms, 216 k-points): from 15 s (bands at 256 k-points) to 32 s (bands at 320 k-points) on 16 vCPUs (AMD EPYC), summing to 1.7 min.", "BoltzTraP2, band interpolation and Boltzmann transport, 4 runs (8 atoms, 5 bands): from 13 s (50 irreducible k-points) to 26 s (660 irreducible k-points) on 4 vCPUs (AMD EPYC), summing to 70 s.", "Together these used 35 vCPU-minutes."]}}